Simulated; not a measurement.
{"formula": "CaZnOS", "space_group": "P6_3mc", "property": "point defect", "of": {"defect": "N on O's site"}, "method": {"name": "DD-RSH-CAM supercell at one k-point, with the atoms held where r²SCAN left them after a search in PBEsol, and corrected for its size", "program": "VASP 6.6.1, with our DFT code for the band gap and the permittivities, and pydefect 0.10.1 for the correction", "known_error": "Four deep acceptors' levels were 0.4 to 1.2 eV deeper than measured."}, "notes": ["Charges from +1 to −1 were calculated, in a supercell of 56 atoms whose images lie 9.9 Å apart. There, at one mean-value k-point, away from Γ, VASP relaxed eleven defect structures with PBEsol, and then, with r²SCAN, the best at each charge that the defect held. A relaxation stops, often at its first step in the second functional, once it is predicted to gain under 4 meV more in the first or 8 meV in the second, and that gain is counted. One that runs out of steps may have up to 50 meV left. The size correction (after Kumagai and Oba) uses a static permittivity of 10.3.", "Each charge's spin was chosen at a k-point that splits degenerate levels, and in PBEsol unless another came close there, so a higher one may be the true one. Only the nearest neighbours are listed, so longer bonds may be left out.", "In our tests on nine oxides of Zn, Cd or main-group metals, DD-RSH-CAM's gap was always wider than the measured one, by 0.7 eV on average. So this gap may be too wide, and levels may lie nearer one edge or both than is given.", "The remaining notes are on the crystal's structure and ground state.", "The gap in r²SCAN is typically 20 to 30% too narrow, by our tests."], "caution": "Some of these results are doubtful; see the notes after them.", "structure": {"cell": {"a": 3.75, "c": 11.333}, "sites": [["Ca", "2b", "1/3", "2/3", 0], ["Zn", "2a", 0, 0, 0.229], ["O", "2a", 0, 0, 0.0616], ["S", "2b", "1/3", "2/3", 0.3107]], "relaxed_in": "r²SCAN", "starting_structure": "a calculated one from the Materials Project"}, "values": {"host_band_gap_eV": 4.97, "stable_charges": [1, 0, -1], "transition_levels": [{"charges": "+1/0", "above_valence_band_eV": 1.29, "below_conduction_band_eV": 3.68}, {"charges": "0/-1", "above_valence_band_eV": 2.8, "below_conduction_band_eV": 2.17}]}, "ground_state": {"method": "r²SCAN", "program": "our DFT code", "energy_above_hull_meV_per_atom": 5, "magnetic_order": "none"}, "notes_on_the_results": {"notes": ["VASP then ran DD-RSH-CAM on three of the defect's structures and on the perfect cell, with the atoms held. Those are the states that were stable in r²SCAN or might become so, and the hybrid hasn't tested any other charge. The valence-band top is the perfect cell's highest level, moved by r²SCAN's step from its k-point to the true top, and the gap of 5.0 eV is DD-RSH-CAM's by our DFT code. DD-RSH-CAM's share of exact exchange falls from 100% at short range to 22% at long range, which is the inverse of the crystal's electronic permittivity, and is half way between at 0.4 Å.", "As the Fermi level rises through the gap, the defect's charge goes from +1 to 0, then −1. (+1/0) lies 1.29 eV above the valence-band top and 3.68 eV below the conduction-band bottom. (0/−1) lies 2.80 eV above the valence-band top and 2.17 eV below the conduction-band bottom.", "Counting from the valence-band top, the study from r²SCAN's energies, in HSE06's gap of 4.0 eV, has (+1/0) at 0.48 eV; (0/−1) at 1.85 eV. That puts (+1/0) 3.56 eV and (0/−1) 2.19 eV below HSE06's conduction-band bottom.", "At a charge of −1, it has 1 Zn at 1.85 Å and 3 Ca at 2.25 Å, where O had 1 Zn at 1.90 Å and 3 Ca at 2.28 Å. At a charge of 0, with one unpaired electron and 89% of the atoms' spin on one N, it has 1 Zn at 1.90 Å and 3 Ca at 2.34 to 2.37 Å, where O had 1 Zn at 1.90 Å and 3 Ca at 2.28 Å. At a charge of +1, with two unpaired electrons and 88% of the atoms' spin on one N, it has 1 Zn at 1.92 Å and 3 Ca at 2.49 to 2.55 Å, where O had 1 Zn at 1.90 Å and 3 Ca at 2.28 Å.", "At a charge of +1, DD-RSH-CAM leaves a force of 1.1 eV/Å, net of any in the perfect cell, on an atom, so that state might gain up to some tenths of an eV by relaxing."]}, "run_times": {"this_property": ["Our DFT code, r²SCAN DFPT permittivity and Born charges with their ground state (8 atoms, 72 k-points, further k-points of its own for the field's response): 20 s on 4 vCPUs (AMD EPYC).", "Our DFT code, RPA@r²SCAN dielectric matrix at one q-point with its ground state (8 atoms, 4 k-points, 1,239 empty bands, 150 eV screening cutoff): 6 s on 16 vCPUs (AMD EPYC).", "Our DFT code, DD-RSH-CAM single point (8 atoms, 50 k-points): 22 s on 16 vCPUs (AMD EPYC).", "Our DFT code, r²SCAN single point (8 atoms, 72 k-points): 8 s on 4 vCPUs (Intel Xeon Platinum 8223CL).", "Our DFT code, HSE06 single point (8 atoms, 50 k-points): 16 s on 16 vCPUs (Intel Xeon).", "Our DFT code, r²SCAN single point with band energies (8 atoms, 192 k-points, bands at 4 k-points): 11 s on 4 vCPUs (Intel Xeon).", "Our DFT code, r²SCAN DFPT Γ-point phonons, permittivity and Born charges with their ground state (8 atoms, 72 k-points, further k-points of its own for the field's response): 42 s on 4 vCPUs (AMD EPYC).", "pydefect, finite-size charge corrections, 12 runs: 1 to 3 s each on 4 vCPUs (AMD EPYC), summing to 27 s.", "Its runs, timed or not, include those on the perfect crystal, and the semilocal search for the defect's structures."]}}